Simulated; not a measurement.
{"formula": "ZnC", "space_group": "P6_3/mmc", "property": "electric field gradients and quadrupole couplings", "method": {"name": "r²SCAN+rVV10", "program": "dft", "known_error": "In our tests on 74 crystals, 83 quadrupole couplings of various elements lay typically 10% from the measured ones, and within 25% four times in five, though small ones can be far off."}, "notes": ["The gradients are for atoms at rest. Vzz is the tensor's principal value of largest size. A coupling is the size of eQVzz/h, for the isotope's tabulated quadrupole moment Q (Stone, IAEA, INDC(NDS)-0833, 2021). A site's number counts its element's sites in the structure's order."], "caution": "Some of these results are doubtful; see the notes after them.", "values": {"sites": {"Zn": {"Vzz_1e21_V_per_m2": 10.4, "asymmetry": 0.0, "Vzz_axis": "along c", "isotope": "67Zn", "quadrupole_coupling_size_MHz": 30.7, "highest_NQR_line_MHz": 9.21}, "C1": {"Vzz_1e21_V_per_m2": 2.43, "asymmetry": 0.0}, "C2": {"Vzz_1e21_V_per_m2": 2.43, "asymmetry": 0.0}}}, "structure": {"cell": {"a": 2.474, "c": 19.844}, "sites": [["Zn", "4f", "1/3", "2/3", 0.567], ["C", "2b", 0, 0, 0.25], ["C", "2c", "1/3", "2/3", 0.25]], "relaxed_in": "r²SCAN+rVV10", "starting_structure": "a calculated one from the Alexandria database"}, "ground_state": {"method": "r²SCAN+rVV10", "program": "dft", "energy_above_hull_meV_per_atom": 90, "magnetic_order": "none"}, "notes_on_the_results": {"notes": ["At C1 and C2, a coarser mesh of k-points may change the gradient by up to a quarter, or by 0.04 × 10²¹ V/m² where it is small."]}, "run_times": {"this_property": ["r²SCAN+rVV10 single point with electric field gradients, 2 runs (8 atoms): 5 s (2,704 k-points) and 9 s (5,445 k-points) on 16 vCPUs (AMD EPYC)."]}}